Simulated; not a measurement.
{"formula": "TmPtSb", "space_group": "F-43m", "property": "point defect", "of": {"defect": "interstitial H"}, "method": {"name": "DD-RSH-CAM supercell at one k-point, with the atoms held where r²SCAN left them after a search in PBEsol, and corrected for its size", "program": "VASP 6.6.1, with our DFT code for the band gap and the permittivities, our DFT code for the step to the valence-band top, and pydefect 0.10.1 for the correction", "known_error": "Hydrogen's levels were 0.13 eV from measured ones on average in eight semiconductors. Any check of this hybrid's levels against measurement, here or in the notes, used r²SCAN's step from the supercell's highest filled level to the valence-band top. None was repeated with the hybrid's own step, which is used here. That step is calculated in our DFT code, and is taken to be the same in VASP."}, "notes": ["Charges from +1 to −1 were calculated, in a supercell of 48 atoms whose images lie 11.3 Å apart. There, at one mean-value k-point, away from Γ, VASP relaxed eleven defect structures with PBEsol, and then, with r²SCAN, the best at each charge that the defect held. A relaxation stops, often at its first step in the second functional, once it is predicted to gain under 4 meV more in the first or 8 meV in the second, and that gain is counted. One that runs out of steps may have up to 50 meV left. The size correction (after Kumagai and Oba) uses a static permittivity of 16.8, from our DFT code's perturbation theory with r²SCAN. That functional gives this crystal a direct gap of only 0.29 eV, so the permittivity is a rough one, from a coarse k-mesh that avoids the points of high symmetry.", "This method can miss carriers that trap themselves on low-spin Co in its oxides, so it may miss one on Pt here, and a shallow level may in truth be deep.", "Only its likeliest places were calculated, so a lower one may have been missed. Only the nearest neighbours are listed, so longer bonds may be left out.", "A shallow level's depth isn't the hybrid's own, since the model takes its mass and permittivity from the study in r²SCAN.", "The remaining notes are on the crystal's structure and ground state.", "Tm is calculated as trivalent, with its 4f electrons held in the core, so their moment and levels are left out. Its PAW file is pslibrary's, regenerated with an added f projector that was set by agreement with VASP.", "Tm's empty 4f level may really lie below the conduction band, and narrow the gap.", "The ground state's band edges weren't searched for again with spin–orbit coupling, so its gap with that may be too wide. The ground state's two gaps alone don't show whether spin–orbit coupling has inverted the bands.", "With spin–orbit coupling a gap in r²SCAN is usually too narrow, unless the bands are inverted, so it needn't be nearer the real one than the gap without.", "The ground state's values with spin–orbit coupling are our DFT code's without it, plus the changes that VASP finds in r²SCAN, since our DFT code can't add it with our PAW files that hold 4f electrons in the core."], "caution": "The crystal's structure or ground state is in some doubt; see the notes after the results.", "structure": {"cell": {"a": 6.511}, "sites": [["Tm", "4a", 0, 0, 0], ["Pt", "4c", 0.25, 0.25, 0.25], ["Sb", "4b", 0.5, 0.5, 0.5]], "relaxed_in": "r²SCAN", "starting_structure": "a calculated one from the Materials Project"}, "values": {"host_band_gap_eV": 0.62, "stable_charges": [0, -1], "transition_levels": [{"charges": "0/-1", "above_valence_band_eV": 0.01, "below_conduction_band_eV": 0.61, "kind": "shallow acceptor"}]}, "ground_state": {"method": "r²SCAN", "program": "our DFT code", "energy_above_hull_meV_per_atom": 0, "magnetic_order_without_4f_moments": "none"}, "notes_on_the_results": {"notes": ["VASP then ran DD-RSH-CAM on two of the defect's structures and on the perfect cell, with the atoms held. Those are the states that were stable in r²SCAN or might become so, and the hybrid hasn't tested any other charge. The valence-band top is the perfect cell's highest level, moved by DD-RSH-CAM's own step from its k-point to the true top, and the gap of 0.6 eV is DD-RSH-CAM's by our DFT code. These values leave out spin–orbit coupling, which narrows the ground state's gap by 0.23 eV. The 4f electrons of Tm are held in the core, so any band edge, level or trapping that they would bring is left out. The step from the perfect cell's highest filled level to the valence-band top is 0.66 eV, by two DD-RSH-CAM runs in our DFT code on r²SCAN's structures: the perfect supercell at its one k-point, and the crystal's own cell on a k-mesh. Having only one k-point shifts that level, usually downwards through the exact exchange, and counting the step from it cancels that error. DD-RSH-CAM's share of exact exchange falls from 100% at short range to 5% at long range, which is the inverse of the crystal's electronic permittivity, and is half way between at 0.4 Å. Where a band edge is made of d levels whose shell isn't full, DD-RSH-CAM's gap can be far too wide: by 1 to 3 eV in the monoxides from MnO to NiO (Liu et al., 2020, J. Phys.: Condens. Matter 32, 015502). In our tests it is 0.7 eV too wide in TiO₂, whose shell is empty, and in LiCoO₂, whose cobalt has no moment, it is 6.5 eV where HSE06 gives 4.2.", "As the Fermi level rises through the gap, the defect's charge goes from 0 to −1. (0/−1) is shallow: no deeper state of its hole was found, and a hydrogen-like model with a calculated band mass of 0.31 free-electron masses binds it by roughly 0.015 eV. No positive state was found to be stable in the gap (though the crossing (+1/−1) lies only 0.03 eV inside the valence band).", "Counting from the valence-band top, the study from r²SCAN's energies, in HSE06's gap of 0.6 eV, has (+1/−1) at 0.14 eV. That puts (+1/−1) 0.48 eV below HSE06's conduction-band bottom.", "At a charge of −1, it has 4 Tm at 2.62 to 2.69 Å and 4 Sb at 2.85 to 2.89 Å.", "The remaining notes are on the crystal's structure and ground state.", "Without spin–orbit coupling, a narrow gap in r²SCAN of a compound of Sb, Te, Hg or Tl can be too wide as well as too narrow."]}, "run_times": {"this_property": ["Our DFT code, r²SCAN DFPT permittivity and Born charges with their ground state, 2 runs (3 atoms): 31 s (5×5×5 k-mesh) and 87 s (8×8×8 k-mesh, 10×10×10 non-uniform k-mesh for the field's response in a reduced basis) on 4 vCPUs (AMD EPYC).", "Our DFT code, RPA@r²SCAN dielectric matrix at one q-point with its ground state (3 atoms, 2×2×2 k-mesh, 619 empty bands, 150 eV screening cutoff): 6 s on 4 vCPUs (AMD EPYC).", "Our DFT code, DD-RSH-CAM single point (3 atoms, 6×6×6 k-mesh): 28 s on 16 vCPUs (Intel Xeon).", "Our DFT code, DD-RSH-CAM's screened stand-in single point with band energies (3 atoms, 6×6×6 k-mesh, bands at 2 k-points): 28 s on 16 vCPUs (AMD EPYC).", "Our DFT code, r²SCAN single point (3 atoms, 5×5×5 k-mesh): 4 s on 4 vCPUs (AMD EPYC).", "Our DFT code, HSE06 single point (3 atoms, 6×6×6 k-mesh): 12 s on 16 vCPUs (AMD EPYC).", "Our DFT code, HSE06 single point with band energies (3 atoms, 6×6×6 k-mesh, bands at 2 k-points): 25 s on 16 vCPUs (AMD EPYC).", "Our DFT code, r²SCAN single point with band energies (3 atoms, 7×7×7 k-mesh, bands at 4 k-points): 5 s on 4 vCPUs (AMD EPYC).", "Our DFT code, r²SCAN DFPT Γ-point phonons with their ground state (3 atoms, 5×5×5 k-mesh): 48 s on 4 vCPUs (AMD EPYC).", "pydefect, finite-size charge corrections, 13 runs: 2 to 3 s each on 4 vCPUs, summing to 27 s.", "Our DFT code, DD-RSH-CAM single point of the perfect supercell for the step to the valence-band top (48 atoms, 1 k-point): 39 s on 16 vCPUs (Intel Xeon).", "Our DFT code, DD-RSH-CAM single point with band edges for the step to the valence-band top (3 atoms, 392 k-points): 14 s on 16 vCPUs (Intel Xeon).", "Its runs, timed or not, include those on the perfect crystal, and the semilocal search for the defect's structures."]}}